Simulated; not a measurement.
{"formula": "Cs2TeS4", "space_group": "C2/m", "property": "refractive index and optical absorption", "method": {"name": "r²SCAN+rVV10 by independent particles, moved to HSE06's gap, without excitons, local fields, phonons or spin–orbit coupling", "program": "dft", "known_error": "In our tests on 54 crystals with direct gaps over 1.2 eV, it missed the refractive index measured below the gap by 3% on average, while Abbe numbers were about a quarter too high, and absorption near the edge was often only half the measured."}, "notes": ["If p, d or f levels of Te form a band edge, spin–orbit coupling mixes them, which can brighten a weak or forbidden transition, though not one that parity forbids, and can shrink the spread between polarisations.", "The onsets share the error of HSE06's gap. In our tests on 150 semiconductors to which it gave 1 to 4 eV, HSE06 missed the measured gap by 0.3 eV on average, and was up to about 1 eV too narrow in ionic ones.", "Coordinates of k are in the reciprocal axes of the conventional cell.", "The remaining notes are on the crystal's structure and ground state.", "The gap in r²SCAN+rVV10 is typically 20 to 30% too narrow, by our tests."], "structure": {"cell": {"a": 11.503, "b": 8.327, "c": 5.068, "beta": 112.41}, "sites": [["Cs", "4i", 0.3216, 0, 0.6903], ["Te", "2a", 0, 0, 0], ["S", "8j", 0.0663, 0.2316, 0.7068]], "relaxed_in": "r²SCAN+rVV10", "starting_structure": "a calculated one, made by putting other elements into a structure from the Materials Project or the Crystallography Open Database and relaxing it with the learned potential PET-OMat"}, "values": {"refractive_index_at_long_wavelengths": 2.46, "electronic_permittivity": 6.03, "refractive_index_at_589_nm": 2.87, "refractive_index_at_589_nm_by_polarisation": {"nearly perpendicular to the bc plane": 2.16, "along b": 3.02, "at 6° from c": 3.3}, "birefringence_at_long_wavelengths": 0.7, "birefringence_at_589_nm": 1.137, "abbe_number": null, "onset_of_direct_absorption_at_1_per_μm_eV": 2.43, "onset_above_band_gap_eV": 0.25, "onset_of_direct_absorption_at_10_per_μm_eV": 2.54, "direct_absorption_at_589_nm_per_μm": 0, "efficiency_of_an_ideal_solar_cell_0.5_μm_thick_by_direct_absorption_percent": 12.1}, "ground_state": {"method": "r²SCAN+rVV10", "program": "dft", "energy_above_hull_meV_per_atom": 3, "magnetic_order": "none"}, "notes_on_the_results": {"notes": ["Every transition is moved up by 0.58 eV, which makes the least direct gap 2.43 eV, as in HSE06. The band gap in HSE06 is 2.18 eV, and without phonons nothing is absorbed between the two.", "The transition across r²SCAN+rVV10's least direct gap, at a point near k = (0.67, 0.43, −0.32), is weak: its Kane energy 2|p|²/m is 0.75 eV, as a mean over polarisations. The first transition at that point whose mean Kane energy is 1 eV or more lies 0.56 eV higher.", "Some polarisation reaches 1 per μm at 2.43 eV, and at 2.57 eV all of them do, a spread of 0.14 eV. The first polarisation lies along b and the last at 50° from a, 90° apart.", "Up to 9 eV, the mean ε₂, smoothed by 0.1 eV, has peaks of 12 at 3.0 eV and 5.5 at 7.2 eV.", "The mean index rises by 0.8152 from 656 to 486 nm, for an Abbe number of 2.3, which doesn't count, since the crystal absorbs at or near those wavelengths.", "Sunlight (AM1.5G) offers 10.9 mA/cm² above the band gap of 2.18 eV, of which a film 500 nm thick on a mirror, with no reflection at its front, absorbs 7.0 by direct transitions. With only the radiative loss of a perfect absorber with that gap, a film's efficiency would be 12.1%."]}, "run_times": {"this_property": ["HSE06 single point with band energies (7 atoms, 36 k-points, bands at 6 k-points): 25 s on 16 vCPUs (Intel Xeon).", "r²SCAN+rVV10 single point with independent-particle optics (7 atoms, 80 k-points, 20-point k-mesh for the optics, 69 bands, k·p interpolation between the k-points): 34 s on 4 vCPUs (AMD EPYC).", "r²SCAN+rVV10 single point with independent-particle optics (7 atoms, 80 k-points, 1 k-point for the optics, 15 empty bands): 18 s on 4 vCPUs (AMD EPYC).", "Together these used 10 vCPU-minutes."]}}